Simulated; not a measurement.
{"formula": "Zr4FeGa", "space_group": "P4/mcc", "property": "electric field gradients and quadrupole couplings", "method": {"name": "r²SCAN", "program": "dft", "known_error": "In our tests on 74 crystals, none a known magnet or with a U, 83 quadrupole couplings lay typically 10% from the measured ones, but small ones can be far off, and in four salts with nearly degenerate d orbitals Fe's Mössbauer splittings were mostly 1.6 to 3 times too large."}, "notes": ["The gradients are for atoms at rest. Vzz is the tensor's principal value of largest size. A coupling is the size of eQVzz/h, for the isotope's tabulated quadrupole moment Q (Stone, IAEA, INDC(NDS)-0833, 2021).", "The gradients are those of the magnetic state, whose order, uneven filling of the orbitals or slight distortion can give a site a gradient or an asymmetry that the structure's symmetry forbids. Where it makes a site's atoms differ, the largest is given. An NQR line leaves out the hyperfine field of that order, which would split it.", "The remaining notes are on the crystal's structure and ground state.", "r²SCAN puts the magnetic metals Cr, Fe and Co too low in energy beside many of their compounds, so one that has been made can seem unstable, most of all where that element is among its competing phases.", "r²SCAN can give a metal moments that are too large, or that the real one lacks, and can choose the wrong order."], "caution": "Some of these results are doubtful; see the notes after them.", "structure": {"cell": {"a": 6.668, "c": 5.336}, "sites": [["Zr", "8m", 0.1532, 0.3335, 0], ["Fe", "2a", 0, 0, 0.25], ["Ga", "2c", 0.5, 0.5, 0.25]], "relaxed_in": "r²SCAN", "starting_structure": "a calculated one from the Alexandria database"}, "values": {"sites": {"Zr": {"Vzz_1e21_V_per_m2": 7.29, "asymmetry": 0.63, "isotope": "91Zr", "quadrupole_coupling_size_MHz": 31.0, "highest_NQR_line_MHz": 8.72}, "Fe": {"Vzz_1e21_V_per_m2": -3.29, "asymmetry": 0.0}, "Ga": {"Vzz_1e21_V_per_m2": 6.72, "asymmetry": 0.0, "Vzz_axis": "along c (towards a neighbouring Ga)", "isotope": "69Ga", "quadrupole_coupling_size_MHz": 27.8, "highest_NQR_line_MHz": 13.9}}}, "ground_state": {"method": "r²SCAN", "program": "dft", "energy_above_hull_meV_per_atom": 58, "magnetic_order": "ferromagnetic"}, "notes_on_the_results": {"notes": ["By Löwdin's projections, Ga's p orbital along the axis of Vzz holds 0.74 electrons, and the two across it 0.96 each on average. These counts move charge from anions to cations, so they compare only between sites with like neighbours, and to about 0.03 electron. In our tests such counts followed large changes of a gradient, but not always those of about 10%.", "At Zr and Fe, a coarser mesh of k-points may change the gradient by up to a quarter, or by 0.04 × 10²¹ V/m² where it is small."]}, "run_times": {"this_property": ["r²SCAN single point with electric field gradients, 2 runs (12 atoms, spin-polarised): 38 s (360 k-points) and 61 s (768 k-points) on 16 vCPUs (AMD EPYC).", "r²SCAN single point (12 atoms, 384 k-points, spin-polarised): 48 s on 16 vCPUs (AMD EPYC).", "Together these used 39 vCPU-minutes."]}}